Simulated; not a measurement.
{"formula": "C13H5F5O2", "space_group": "P2_1", "property": "band gap", "method": {"name": "HSE06, without phonons or spin–orbit coupling, but for the values that name the coupling", "program": "dft", "known_error": ""}, "notes": ["HSE06's band edges were sought on its k-mesh, at points where the ground state's bands lie at or near their edges, and where its own levels pointed to a narrower gap. So a place that symmetry doesn't fix is usually taken from those bands, and is only rough.", "Coordinates of k are in the reciprocal axes of the conventional cell."], "caution": "The crystal's structure or ground state is in some doubt; see the notes after the results.", "values": {"band_gap_eV": 2.84, "gap_type": "direct", "valence_top_at": "near k = (0.02, 0.47, 0.08)", "conduction_bottom_at": "near k = (0.02, 0.47, 0.08)", "least_direct_gap_eV": 2.84, "band_gap_with_spin_orbit_eV": 2.84}, "structure": {"cell": {"a": 6.526, "b": 4.541, "c": 17.678, "beta": 94.03}, "sites": [["C", "2a", 0.0298, 0.0116, 0.3132], ["C", "2a", 0.0046, 0.7281, 0.6342], ["C", "2a", 0.1536, 0.3132, 0.4177], ["C", "2a", 0.1325, 0.8197, 0.0503], ["C", "2a", 0.2203, 0.8719, 0.3089], ["C", "2a", 0.2417, 0.6517, 0.2511], ["C", "2a", 0.2889, 0, 0.0875], ["C", "2a", 0.3452, 0.1825, 0.4153], ["C", "2a", 0.3755, 0.9648, 0.3625], ["C", "2a", 0.4176, 0.5287, 0.23], ["C", "2a", 0.4216, 0.314, 0.1714], ["C", "2a", 0.4162, 0.6945, 0.8644], ["C", "2a", 0.4981, -0.006, 0.0818], ["H", "2a", 0.0991, 0.589, 0.22], ["H", "2a", 0.1896, 0.6778, 0.0057], ["H", "2a", 0.2558, 0.7468, 0.8531], ["H", "2a", 0.4206, 0.3541, 0.9553], ["H", "2a", 0.4334, 0.0926, 0.7446], ["O", "2a", 0.0476, 0.3099, 0.9342], ["O", "2a", 0.2411, 0.1964, 0.1421], ["F", "2a", 0.1225, 0.5237, 0.4678], ["F", "2a", 0.1256, 0.4409, 0.7367], ["F", "2a", 0.1855, 0.8639, 0.6347], ["F", "2a", 0.4992, 0.2683, 0.4632], ["F", "2a", 0.439, 0.34, 0.6352]], "relaxed_in": "r²SCAN+rVV10", "starting_structure": "a measured one from the Crystallography Open Database"}, "ground_state": {"method": "r²SCAN+rVV10", "program": "dft", "energy_above_hull_meV_per_atom": 378, "band_gap_eV": 2.22, "magnetic_order": "none"}, "notes_on_the_results": {"notes": ["The conduction bands are as low at the zone-boundary point k = (0, 0.5, 0.5), to within 0.01 eV.", "Spin–orbit coupling doesn't change the gap in r²SCAN on this structure, and so is taken not to change HSE06's.", "The remaining notes are on the crystal's structure and ground state.", "The crystal's relaxation moved far from the starting structure.", "Its volume ends 10% smaller than in the measured structure from which it began. The calculation leaves out thermal and zero-point expansion."]}, "run_times": {"this_property": ["HSE06 single point with band energies (50 atoms, 18 k-points, bands at 7 k-points): 1.9 min on 16 vCPUs (Intel Xeon).", "r²SCAN single point (50 atoms, 18 k-points): 31 s on 4 vCPUs (Intel Xeon).", "r²SCAN single point (50 atoms, 80 k-points): 24 s on 16 vCPUs (Intel Xeon).", "r²SCAN single point with band energies, 6 runs (50 atoms, 18 k-points): from 7 s (bands at 10 k-points) to 30 s (bands at 55 k-points) on 16 vCPUs, summing to 1.7 min.", "r²SCAN+SOC single point with band energies (50 atoms, 18 k-points, with a search for the band edges over many further k-points): 86 s on 16 vCPUs (AMD EPYC).", "Together these used 90 vCPU-minutes.", "Of these, the runs added for a study of the band edges with spin–orbit coupling (methods run: r²SCAN, r²SCAN+SOC) used 59 vCPU-minutes.", "A calculation may also rest on runs that weren't added for it."]}}